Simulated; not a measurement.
{"material": "amorphous Sb₃₅Te₆₅", "nominal_atomic_percent": {"Sb": 35.0, "Te": 65.0}, "how_its_cells_were_made": "A learned potential (a NEP) cooled 6 melts of about 99 atoms (starting temperature 1200 K) at 2.1 to 6.3 K/ps, under 0.3 GPa, and another, PET-MAD, annealed them. VASP, in r²SCAN+rVV10 without spin, then relaxed each glass's atoms and volume at 0 K. The melts were cooled under a load, which was chosen to bring six trial glasses near their measured densities. So fast a quench leaves more disorder than a real glass has, and the composition may really crystallise or unmix.", "cells": 6, "density": {"method": "The volume that VASP's r²SCAN+rVV10 gave after the learned potential's quench.", "known_error": "It was about 4% under the measured density in 32 chalcogenide glasses and films.", "g_per_cm3": 5.9}, "thermal_conductivity": {"method": "Calculated by the harmonic theory of Allen and Feldman, in r²SCAN+rVV10 without spin, by our plane-wave PAW DFT code. That relaxed each cell's atoms again at its volume, to 0.003 eV/Å, and found its force constants by perturbation theory, at 300 eV and Γ. They were interpolated to 4×4×4 wavevectors, with the long-ranged forces of the Born charges. Those forces are left out in cells 1, 2, 3, 4 and 6, where the filled and empty levels at that k-point, which may be a defect's, lie within 0.5 eV, and the levels there are smeared by 0.05 eV. A mode's diffusivity sums its couplings to the others by the heat flux, and we gave that sum's delta function a Gaussian's standard deviation of 0.26 to 0.27 meV, which is four spacings of the lower half of the modes. The modes have Bose–Einstein statistics, and the structure is frozen at every temperature. Anharmonicity, the long free paths of sound waves, any electrons' heat and a film's interfaces are left out.", "known_error": "It usually reads low, and it failed its check on changes. For about 35 chalcogenide glasses and films at room temperature, it gave a median of about 0.75 of the measured value, and 0.6 to 1.15 for eight in ten. Most bulk selenides read about 0.7, as did Ge₂Sb₂Te₅, the best-measured film, while one laboratory's films and two Te-rich glasses mostly read high. It followed the changes among bulk Ge–Ga–Se glasses, but among like tellurides it did worse than assuming none. Other temperatures are unchecked, and many such glasses soften or crystallise below 600 K.", "numerical_tests": "In tests on about ten chalcogenide cells, another k-point moved the value at 300 K by up to 4%, and the recommended 500 eV by about 1% at most. Leaving out the Born charges' forces lowered it by 2 to 6%. VASP's force constants, with our own sum, gave 7% more in one cell. Twice the atoms moved GeSe₂'s by −1 ± 3%.", "cautions": ["Some of these results are doubtful; see the notes after them."], "at_300_k_w_per_m_k": 0.164, "its_standard_error_over_the_cells": 0.004, "by_cell_at_300_k_w_per_m_k": {"1": 0.165, "2": 0.153, "3": 0.165, "4": 0.153, "5": 0.178, "6": 0.168}, "thermal_diffusivity_at_300_k_mm2_per_s": 0.142, "by_temperature_w_per_m_k": {"100 K": 0.153, "150 K": 0.159, "200 K": 0.162, "250 K": 0.163, "300 K": 0.164, "400 K": 0.164, "500 K": 0.165, "600 K": 0.165}, "notes_on_the_results": {"cautions": ["In cells 4 and 5, some interpolated modes away from Γ are imaginary, and are left out.", "In cell 5, halving or doubling the Gaussian changes the value at 300 K by 13%.", "In cell 5, halving or doubling the Gaussian changes the value at 100 K by 14%."]}}, "minimum_thermal_conductivity": {"method": "Cahill and Pohl's formula, for comparison, with the speeds of sound from Voigt's averages of VASP's r²SCAN+rVV10 elastic constants. For those a learned potential proposed how the ions follow a strain.", "known_error": "It reads high. For about 35 chalcogenides, the value at 300 K was a median 1.3 times the measured one, and 1.1 to 2.1 for eight in ten. Such cells' Young's moduli average about 14% under the measured ones, so the speeds are probably a little low.", "longitudinal_and_transverse_speeds_km_per_s": [2.23, 1.16], "at_300_k_w_per_m_k": 0.23, "at_high_temperature_w_per_m_k": 0.24}, "thermodynamics": {"method": "Our harmonic sums over the same r²SCAN+rVV10 modes of our DFT code, at constant volume.", "known_error": "They weren't checked against measurements. They leave out anharmonicity, expansion, the glass transition and the configurational entropy.", "heat_capacity_j_per_g_k": {"100 K": 0.17, "150 K": 0.185, "200 K": 0.19, "250 K": 0.193, "300 K": 0.195, "400 K": 0.196, "500 K": 0.197, "600 K": 0.198}, "vibrational_entropy_at_300_k_j_per_k_and_mole_of_atoms": 51.0, "zero_point_energy_mev_per_atom": 16.4}, "vibrations": {"method": "Our sums over the same harmonic r²SCAN+rVV10 modes and Allen–Feldman diffusivities of our DFT code, with the cells pooled. A participation ratio is 1 where all atoms share a mode's energy equally.", "known_error": "They weren't checked against measurements. In four cells of various glasses, VASP's wavenumbers agreed within about 5 cm⁻¹ (root mean square). So small a cell describes the lowest band poorly, and overstates a localised mode's participation ratio.", "columns": ["per cent of the modes", "their mean diffusivity in mm²/s", "per cent of the conductivity at 300 K", "their mean participation ratio at Γ", "per cent of the infrared intensity at Γ, by the Born charges of cell 5"], "by_wavenumber_per_cm": {"0 to 20": [3.8, 0.501, 13.6, 0.42, 1.2], "20 to 40": [13.3, 0.274, 26.1, 0.51, 5.9], "40 to 60": [17.1, 0.191, 23.3, 0.51, 10.1], "60 to 80": [15.6, 0.136, 15.0, 0.45, 16.6], "80 to 100": [11.2, 0.092, 7.2, 0.3, 20.1], "100 to 120": [8.8, 0.06, 3.7, 0.22, 17.4], "120 to 140": [9.6, 0.066, 4.4, 0.26, 15.6], "140 to 160": [12.8, 0.058, 5.1, 0.28, 10.8], "160 to 180": [7.6, 0.03, 1.5, 0.17, 2.3], "180 to 200": [0.1, 0.002, 0.0, 0.04, 0.0]}}, "notes_on_the_results": {"remarks": ["6 of the 6 melts showed Bragg peaks at first, and ended amorphous only when cooled again, faster."]}, "run_times": ["r²SCAN+rVV10 relaxation, perturbation theory and Allen–Feldman sums in our DFT code, 5 runs (97 to 102 atoms): 2,746 to 3,831 s each on 16 vCPUs (AMD EPYC).", "r²SCAN+rVV10 relaxation, perturbation theory with a field and Allen–Feldman sums in our DFT code (102 atoms): 3,724 s on 16 vCPUs (AMD EPYC)."]}